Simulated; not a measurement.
{"formula": "Ba4SI4", "space_group": "C2/m", "property": "plasma frequency and Fermi velocity", "method": {"name": "r²SCAN+rVV10", "program": "The DFT code and BoltzTraP2 26.3.1", "known_error": "In our tests on 28 metals, its plasma frequencies missed the measured ones by 13% in the median and were mostly too high, most of all in the magnets Fe and FeSn, at 1.7 and 2.6 times the measured."}, "notes": ["BoltzTraP2 interpolated the bands from 1256 irreducible k-points. The sums over the Fermi surface are at 300 K, without spin–orbit coupling. The plasma frequency is Drude's, unscreened. All electrons are taken to have one mean free path λ, which isn't calculated. Correlations that make electrons heavier are left out."], "structure": {"cell": {"a": 15.642, "b": 4.739, "c": 11.693, "beta": 119.9}, "sites": [["Ba", "4i", 0.185, 0, 0.282], ["Ba", "4i", 0.4097, 0, 0.0838], ["S", "2a", 0, 0, 0], ["I", "4i", 0.1854, 0, 0.7864], ["I", "4i", 0.4042, 0, 0.5886]], "relaxed_in": "r²SCAN+rVV10", "starting_structure": "a calculated one from the Alexandria database"}, "values": {"plasma_frequency_eV": 2.21, "rms_fermi_velocity_1e5_m_per_s": 3.85, "resistivity_times_mean_free_path_1e-16_ohm_m2": 40.9, "lowest_plasma_frequency_eV": 1.28, "highest_plasma_frequency_eV": 2.66, "resistivity_times_mean_free_path_along_best_axis_1e-16_ohm_m2": 28.8, "resistivity_times_mean_free_path_along_worst_axis_1e-16_ohm_m2": 104}, "ground_state": {"method": "r²SCAN+rVV10", "program": "dft", "energy_above_hull_meV_per_atom": 32, "magnetic_order": "none"}, "notes_on_the_results": {"notes": ["The plasma frequency is 2.66 eV along a, 2.43 along b and 1.28 normal to the ab plane, with a root mean square of 2.21. On their own k-mesh, these sums have 0.53 states per eV and atom at the Fermi level.", "The resistivity times λ is 28.8 × 10⁻¹⁶ Ω m² along a, 34.5 along b and 104 normal to the ab plane, with a harmonic mean of 40.9."]}, "run_times": {"this_property": ["r²SCAN+rVV10 single point with band energies, 7 runs (9 atoms, 120 k-points): from 15 s (bands at 58 k-points) to 52 s (bands at 1,256 k-points) on 16 vCPUs (Intel Xeon), summing to 3.9 min.", "BoltzTraP2, band interpolation and Boltzmann transport, 4 runs (9 atoms, 3 bands): from 3 s (58 irreducible k-points) to 9 s (1,256 irreducible k-points) on 4 vCPUs (AMD EPYC), summing to 18 s.", "Together these used 64 vCPU-minutes."]}}